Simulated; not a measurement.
{"formula": "HfO2", "space_group": "C2/m", "property": "relaxed structure and formation energy", "method": {"name": "r²SCAN", "program": "dft", "known_error": "On oxides and halides in our tests, it missed measured formation enthalpies by 0.07 eV per atom and volumes by 1% on average. Its competing phases and elements may have used any of our builds. Put on one zero, their energies agreed within 0.13 meV per atom in nine of ten, but about one magnetic run in fifty ended in another state."}, "notes": ["A learned potential took the relaxation's first steps, and DFT finished it. No distortion of lower symmetry was looked for, except any that an order of spins or orbitals brings, so the crystal may be unstable against one.", "The values with spin–orbit coupling rest on a further run, with no atom moved. All the others leave it out.", "The hull is built from a list of measured and predicted phases of these elements, in the same method. Most of those were relaxed by a learned potential and then loosely by DFT, which in a few left the potential's cell as it was.", "In our tests the cohesive energies of 22 transition metals missed by 0.4 eV per atom on average, and a compound carries its elements' errors in proportion.", "A label such as Hf1 counts that element's sites, in the structure's order.", "The formation energy is relative to hcp Hf and O₂ molecules.", "The gap in r²SCAN is typically 20 to 30% too narrow, by our tests."], "caution": "Some of these results are doubtful; see the notes after them.", "values": {"formation_energy_eV_per_atom": -3.72, "energy_above_hull_meV_per_atom": 82, "cohesive_energy_eV_per_atom": 7.73, "band_gap_eV": 5.48, "gap_is_direct": false, "least_direct_gap_eV": 5.75, "density_g_per_cm3": 8.04, "volume_Å3_per_atom": 14.49, "magnetic_order": "none", "formation_energy_with_spin_orbit_eV_per_atom": -3.716, "band_gap_with_spin_orbit_eV": 5.47, "least_direct_gap_with_spin_orbit_eV": 5.73, "dimensions_of_bonding": 3, "is_polar": false, "nearest_neighbours_Å": {"Hf–O": 1.91}, "neighbours": {"Hf1": "6 O at 1.97 to 2.27 Å [HfO₆ octahedron, uneven bonds, angles 74 to 107°]", "Hf2": "6 O (5 at 1.91 to 2.14 and 1 at 2.41 Å) [HfO₆ octahedron, uneven bonds, angles 76 to 104°]", "O1": "3 Hf (1 at 2.01, 1 at 2.04 and 1 at 2.23 Å)", "O2": "2 Hf at 1.91 and 1.97 Å (166° apart)", "O3": "4 Hf (2 at 2.08, 1 at 2.27 and 1 at 2.41 Å)", "O4": "3 Hf (2 at 2.06 and 1 at 2.14 Å)"}, "shortest_distances_of_other_pairs_Å": {"Hf–Hf": 3.34}, "lowest_mixture_of_other_formulas": [{"formula": "Hf7O13", "space_group": "P-1", "share_of_atoms": 0.952, "formation_energy_eV_per_atom": -3.582, "structure_is_by_analogy": true}, {"formula": "O2", "space_group": "C2/m", "share_of_atoms": 0.048, "formation_energy_eV_per_atom": -0.028, "structure_is_from": "the Materials Project"}], "energy_above_that_mixture_meV_per_atom": -307}, "measured": ["Measured on HfO2 (phase not stated): band gap 5.65 eV (300 K).", "Measured on HfO2 (phase not stated): band gap 6.0 eV.", "Measured on HfO2 (monoclinic, P21/c): band gap 5.7 eV.", "Measured on HfO2 (phase not stated): cohesive energy 7.815 eV per atom (heats of formation).", "Measured on HfO2 (monoclinic, P21/c): cohesive energy 7.6959 eV per atom (0 K).", "Measured on HfO2 (phase not stated): density 10.2 g/cm³.", "Measured on HfO2 (phase not stated): density 10.108 g/cm³ (X-ray diffraction).", "Measured on HfO2 (phase not stated): formation enthalpy -1146 kJ/mol.", "Measured on HfO2 (monoclinic, P21/c): formation enthalpy -1144.7 kJ/mol (298 K).", "Measured on HfO2 (phase not stated): formation enthalpy -1114 kJ/mol (298 K).", "Measured on HfO2 (phase not stated): smallest direct gap 5.9 eV.", "Measured on HfO2 (monoclinic, P21/c): smallest direct gap 5.61 eV (powder, 300 K, diffuse reflectance).", "Measured on HfO2 (P21/c): volume 11.53 Å³/atom (diffraction)."], "structure": {"cell": {"a": 13.132, "b": 3.963, "c": 6.994, "beta": 107.14}, "sites": [["Hf", "4i", 0.101, 0, 0.211], ["Hf", "4i", 0.1932, 0, 0.7876], ["O", "4i", 0.0591, 0, 0.8775], ["O", "4i", 0.1302, 0, 0.5037], ["O", "4i", 0.261, 0, 0.1468], ["O", "4i", 0.3567, 0, 0.7926]], "relaxed_in": "r²SCAN", "before_relaxation": {"source": "a calculated one from the Alexandria database", "space_group": "C2/m", "cell": {"a": 13.184, "b": 3.981, "c": 7.025, "beta": 107.19}, "sites": [["Hf", "4i", 0.1013, 0, 0.2107], ["Hf", "4i", 0.193, 0, 0.7873], ["O", "4i", 0.0589, 0, 0.8772], ["O", "4i", 0.13, 0, 0.5032], ["O", "4i", 0.2614, 0, 0.1477], ["O", "4i", 0.3563, 0, 0.792]]}}, "notes_on_the_results": {"notes": ["Through its 6 O, Hf1 shares edges with 4 Hf, and corners with 4 Hf (Hf–O–Hf 146 to 166°). Through its 6 O, Hf2 shares edges with 5 Hf, and corners with 4 Hf (Hf–O–Hf 144 to 166°).", "The crystal lies 82 meV per atom above another structure of this formula, a measured one (COD 1528988) in space group P2_1/c. That structure has a formation energy of −3.802 eV per atom and 11.6 Å³ per atom, and is listed with 12 atoms in its primitive cell. On its own mesh of k-points, that structure's gap is 4.6 eV in r²SCAN.", "No moments survive from a start with parallel spins.", "The band gap is indirect, from a point near k = (1, 0.28, −0.5) to the zone-boundary point k = (0, 0, 0.5). The least direct gap lies at a point near k = (0.07, 0, −0.13). Here k is in the reciprocal axes of the conventional cell."]}, "run_times": {"relaxation_and_ground_state": ["The learned potential PET-MAD, first guess at the structure, which DFT may not use (12 atoms): 9 s on 4 vCPUs (AMD EPYC).", "r²SCAN single point, 3 runs (12 atoms): from 9 s (36 k-points) to 18 s (240 k-points) on 4 vCPUs, summing to 38 s.", "r²SCAN relaxation (12 atoms, 72 k-points, 5 steps): 7 s on 16 vCPUs (AMD EPYC).", "r²SCAN single point with band energies, 3 runs (12 atoms, 72 k-points): from 15 s to 16 s (both of those: bands at 26 k-points) on 4 vCPUs, summing to 47 s.", "r²SCAN+SOC single point with band energies (12 atoms, 36 k-points, bands at 14 k-points): 8 s on 16 vCPUs (AMD EPYC).", "Together these used 10 vCPU-minutes."]}}